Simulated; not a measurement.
{"guest": "I", "face": "NiSi(010)", "about": "I in place of Si, from the face inwards. That bears on whether it gathers at the face of a growing film of NiSi, or is buried in it. The face was cut from the crystal with a = 5.16, b = 3.36, c = 5.60 Å, with Ni and Si outermost.", "method": "Plane-wave PAW DFT in VASP 6.6.1, with its usual datasets at 450 eV. rev-vdW-DF2 made the structures, from the proposals of the learned potential PET-MAD. RPBE, BEEF-vdW and r²SCAN+rVV10 are single points on those, with all lengths scaled to each one's own lattice. The face is an ideal one, in a small cell with no other defect, and energies are electronic unless they say otherwise. The slab is Ni28Si28, 10.0 Å thick with its lowest 16 atoms held, in a cell of 0.58 nm² by 23.6 Å. Its k-mesh is 3×3 for structures and 5×5 for energies, which are extrapolated from a Gaussian smearing of 0.2 eV, and have a dipole correction. The slab's runs have no spin, and each state was tested for a magnet from one start in rev-vdW-DF2. Against rev-vdW-DF2's, lengths are +1.0% in RPBE, +0.5% in BEEF-vdW, -0.8% in r²SCAN+rVV10. The guest is counted from HI less ½ H2, in the gas, and the atom that it replaces from solid Si, which needn't be in equilibrium with this compound.", "search": "One Si atom was replaced in each of 4 of its planes. At each site, PET-MAD relaxed 32 starts up to 1.5 Å off the site, and DFT the lowest one or two that stayed within 2.4 Å of it and left the other atoms on theirs. Any structure in which whole planes of the film had slid was set aside, even if lower, since these values are for the unfaulted film. The guest may be lower between the atoms, on top of the face, or where a neighbour has filled the site, none of which is sought here, and nor is any barrier.", "known_errors": ["Our check against measurements, mostly quoted ones, had only lone atoms in pure metals, with no halogen and only two on a lattice site. It added the interstitials' zero-point energies. For the deepest H's energy against the enthalpy of solution in the bulk, in 14 cases (H), rev-vdW-DF2 was off by a mean 0.11 eV (24% of their mean size), and by 21% in the changes between them, which met our mark. The first figure is 42% in RPBE, 52% in BEEF-vdW and 23% in r²SCAN+rVV10. For the face's state against the deepest, beside the enthalpy of segregation, in 15 cases (C, S, Si and H), rev-vdW-DF2 was off by a mean 0.29 eV (23% of their mean size), and by 56% in the changes between them, which missed our mark. The first figure is 25% in RPBE, 25% in BEEF-vdW and 30% in r²SCAN+rVV10. Those on a lattice site were off by 0.70 eV (50%) and 0.75 eV (79%), against measurements that we had marked beforehand as weak.", "In random samples, the differences between a case's states and tops moved by a mean 0.01 eV (1% of their mean size) and at most 0.10 eV, in 174 cases, with two more k-points each way in rev-vdW-DF2. Lone atoms' formation energies then moved by a mean 0.01 eV (1% of their mean size) and at most 0.14 eV, in 171 cases. The Bader charges' grid wasn't tested.", "Our DFT code, a second code with its own datasets, differed on the energies between states and tops by a mean 0.02 eV (1% of their mean size) and at most 0.14 eV, in 122 cases, and in r²SCAN+rVV10 by a mean 0.02 eV (1% of their mean size) and at most 0.15 eV, in 122 cases. It didn't repeat the formation energies.", "On lattice sites, a larger slab moved those differences in rev-vdW-DF2 by a mean 0.11 eV (13% of their mean size) and at most 0.53 eV, in 18 cases, and the formation energies by a mean 0.09 eV (5% of their mean size) and at most 0.59 eV, in 20 cases.", "Between the atoms, a larger slab moved those differences in rev-vdW-DF2 by a mean 0.08 eV (4% of their mean size) and at most 0.37 eV, in 9 cases, and the formation energies by a mean 0.05 eV (4% of their mean size) and at most 0.20 eV, in 9 cases.", "With three times the starts, on the same potential, 1 of 119 states and 1 of 15 tops were new or over 0.05 eV lower."], "sites": [{"site_under_the_outermost_atoms_Å": 0.0, "the_guest_lies": "beside or over the vacancy, rather than in it", "formation_energy_eV": {"rev-vdW-DF2": -1.11, "RPBE": -0.73, "BEEF-vdW": -1.12, "r²SCAN+rVV10": -1.19, "range": "0.46 eV, 44% of their mean size", "signs": "agree"}, "energy_over_that_at_5.0_Å_eV": {"rev-vdW-DF2": -4.49, "RPBE": -4.77, "BEEF-vdW": -4.79, "r²SCAN+rVV10": -5.07, "range": "0.58 eV, 12% of their mean size", "signs": "agree"}, "in_rev-vdW-DF2": {"move_off_the_site_Å": 1.91, "height_over_the_clean_face's_outermost_atoms_Å": 1.74, "nearest_neighbours_Å": {"Ni": [2.51, 2.53]}, "bader_charge_e": -0.26, "largest_move_of_a_film_atom_Å": 0.11, "it_and_its_neighbours_Å": "I 0.00 0.00 1.74; Ni -0.48 1.66 -0.08; Ni -1.66 -0.75 -0.01"}}, {"site_under_the_outermost_atoms_Å": 1.6, "outcome": "No minimum was found with the guest on that site. DFT's starts ended 2 with one of the film's atoms moved by over 1.5 Å."}, {"site_under_the_outermost_atoms_Å": 3.3, "the_guest_lies": "in the site", "formation_energy_eV": {"rev-vdW-DF2": 3.27, "RPBE": 3.94, "BEEF-vdW": 3.56, "r²SCAN+rVV10": 3.79, "range": "0.67 eV, 18% of their mean size", "signs": "agree"}, "energy_over_that_at_5.0_Å_eV": {"rev-vdW-DF2": -0.11, "RPBE": -0.1, "BEEF-vdW": -0.11, "r²SCAN+rVV10": -0.08, "range": "0.03 eV, of values near zero", "signs": "agree"}, "in_rev-vdW-DF2": {"move_off_the_site_Å": 0.18, "height_over_the_clean_face's_outermost_atoms_Å": -3.17, "nearest_neighbours_Å": {"Ni": [2.42, 2.51, 2.52, 2.52, 2.53, 2.53], "Si": [2.94, 2.95]}, "bader_charge_e": 0.05, "largest_move_of_a_film_atom_Å": 0.37, "it_and_its_neighbours_Å": "I 0.00 0.00 -3.17; Ni -2.42 -0.09 -3.26; Ni -1.00 2.30 -3.23; Ni -0.63 -1.56 -5.04; Ni 1.69 -0.03 -5.04; Ni 1.70 -0.02 -1.30; Ni -0.57 -1.60 -1.29; Si 0.60 2.23 -4.98; Si 0.61 2.28 -1.39"}}, {"site_under_the_outermost_atoms_Å": 5.0, "the_guest_lies": "in the site", "formation_energy_eV": {"rev-vdW-DF2": 3.38, "RPBE": 4.04, "BEEF-vdW": 3.67, "r²SCAN+rVV10": 3.87, "range": "0.66 eV, 18% of their mean size", "signs": "agree"}, "in_rev-vdW-DF2": {"move_off_the_site_Å": 0.16, "height_over_the_clean_face's_outermost_atoms_Å": -4.85, "nearest_neighbours_Å": {"Ni": [2.42, 2.49, 2.5, 2.5, 2.5, 2.51], "Si": [2.92, 2.93]}, "bader_charge_e": 0.04, "largest_move_of_a_film_atom_Å": 0.33, "it_and_its_neighbours_Å": "I 0.00 0.00 -4.85; Ni -0.08 2.42 -4.90; Ni -2.35 0.83 -4.88; Ni 0.21 -1.71 -3.04; Ni 0.20 -1.69 -6.69; Ni 1.52 0.77 -6.68; Ni 1.55 0.76 -3.02; Si -2.15 -0.77 -6.67; Si -2.19 -0.79 -3.07"}}], "run_times": ["rev-vdW-DF2 single points on a crystal at several volumes in VASP, 2 runs (2 to 8 atoms): 395 to 1,259 s each on 16 vCPUs (AMD EPYC).", "RPBE single points on a crystal at several volumes in VASP, 2 runs (2 to 8 atoms): 23 to 200 s each on 16 vCPUs (AMD EPYC).", "BEEF-vdW single points on a crystal at several volumes in VASP, 2 runs (2 to 8 atoms): 395 to 592 s each on 16 vCPUs (AMD EPYC).", "r²SCAN+rVV10 single points on a crystal at several volumes in VASP, 2 runs (2 to 8 atoms): 367 to 719 s each on 16 vCPUs (AMD EPYC).", "a search with the learned potential PET-MAD, 5 runs (56 atoms): 50 to 69 s each on 16 vCPUs (AMD EPYC, Intel Xeon).", "rev-vdW-DF2 relaxation of a slab in VASP, with the learned potential PET-MAD choosing the steps, 8 runs (56 atoms): 355 to 3,705 s each on 16 vCPUs (AMD EPYC, Intel Xeon).", "rev-vdW-DF2 single point on a slab in VASP, with Bader's charges by critic2, 4 runs (56 atoms): 396 to 899 s each on 16 vCPUs (AMD EPYC, Intel Xeon).", "RPBE, BEEF-vdW and r²SCAN+rVV10 single points on a slab in VASP, 4 runs (56 atoms): 1,999 to 2,934 s each on 16 vCPUs (AMD EPYC, Intel Xeon).", "rev-vdW-DF2 test for spin in VASP, 4 runs (56 atoms): 856 to 5,029 s each on 16 vCPUs (AMD EPYC, Intel Xeon).", "rev-vdW-DF2 relaxation of a molecule, and its single points in four functionals, in VASP, 2 runs (2 atoms): 132 to 291 s each on 16 vCPUs (AMD EPYC, Intel Xeon)."]}